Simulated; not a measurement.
{"formula": "(NH4)2MnCl4·2H2O", "space_group": "I-42m", "property": "refractive index and optical absorption", "method": {"name": "r²SCAN+U+rVV10 by independent particles, moved to HSE06's gap, without excitons, local fields, phonons or spin–orbit coupling", "program": "dft", "known_error": "We have no test on magnets, and in our tests on 54 other crystals with direct gaps over 1.2 eV, it missed the refractive index measured below the gap by 3% on average."}, "notes": ["In a magnet one shift for all transitions is crude, and those within an ion's own shell, which colour many such crystals, are missing.", "The onsets share the error of HSE06's gap. We have no test on such salts of divalent manganese, and in our tests on ten ionic halides without moments, to which it gave 4 to 6 eV, HSE06 was 1.1 to 2.6 eV narrower than the measured band gap.", "The remaining notes are on the crystal's structure and ground state.", "In our tests on oxides of divalent Mn or Ni, the gap in r²SCAN with a U was mostly too narrow, by up to 1.8 eV.", "r²SCAN+U+rVV10 can choose the wrong magnetic order, or give one to a crystal that really has none."], "values": {"refractive_index_at_long_wavelengths": 1.67, "electronic_permittivity": 2.79, "refractive_index_at_589_nm": 1.69, "refractive_index_at_589_nm_by_polarisation": {"across c": 1.7, "along c": 1.66}, "birefringence_at_long_wavelengths": 0.037, "birefringence_at_589_nm": 0.04, "abbe_number": 49, "onset_of_direct_absorption_at_1_per_μm_eV": 6.09, "onset_above_band_gap_eV": 0.87, "onset_of_direct_absorption_at_10_per_μm_eV": 6.84, "direct_absorption_at_589_nm_per_μm": 0, "efficiency_of_an_ideal_solar_cell_0.5_μm_thick_by_direct_absorption_percent": 0.0}, "measured": ["Measured on (NH4)2MnCl4(H2O)2 (phase not stated): refractive index 1.644 (at 589 nm, middle principal value).", "Measured on (NH4)2MnCl4(H2O)2 (phase not stated): refractive index 1.644 (at 589 nm, in the basal plane).", "Measured on (NH4)2MnCl4(H2O)2 (phase not stated): refractive index 1.607 (at 589 nm, along c)."], "structure": {"cell": {"a": 7.388, "c": 8.132}, "sites": [["N", "4d", 0, 0.5, 0.25], ["H", "8i", 0.0747, 0.0747, 0.3369], ["H", "16j", 0.0747, 0.4142, 0.8234], ["Mn", "2a", 0, 0, 0], ["O", "4e", 0, 0, 0.2655], ["Cl", "8i", 0.2436, 0.2436, 0.9949]], "relaxed_in": "r²SCAN+U+rVV10 (U = 1.7 eV on Mn)", "starting_structure": "a calculated one from the Materials Project"}, "ground_state": {"method": "r²SCAN+U+rVV10", "program": "dft", "energy_above_hull_meV_per_atom": 0, "magnetic_order": "antiferromagnetic"}, "notes_on_the_results": {"notes": ["Every transition is moved up by 0.83 eV, which makes the least direct gap 5.21 eV, as in HSE06. That is also its band gap.", "The transition across r²SCAN+U+rVV10's least direct gap is forbidden or nearly so: its Kane energy 2|p|²/m is under 0.01 eV. The first transition at that point whose mean Kane energy is 1 eV or more lies 1.25 eV higher.", "Direct absorption that is under 1 per μm, but can still matter in a thick piece, begins at the least direct gap of 5.21 eV.", "Some polarisation reaches 1 per μm at 6.00 eV, and at 6.21 eV all of them do, a spread of 0.21 eV. By axis, it is first reached at 6.00 eV across c and 6.21 eV along c.", "Up to 12 eV, the mean ε₂, smoothed by 0.1 eV, has a peak of 4.2 at 11.2 eV."]}, "run_times": {"this_property": ["HSE06 single point with band energies (42 atoms, 3×3×3 k-mesh, bands at 5 k-points, spin-polarised): 65 s on 16 vCPUs (Intel Xeon).", "r²SCAN+U+rVV10 single point with independent-particle optics (42 atoms, 96 k-points, 48-point k-mesh for the optics, 192 bands, k·p interpolation between the k-points, spin-polarised): 74 s on 16 vCPUs (Intel Xeon).", "r²SCAN+U+rVV10 single point with independent-particle optics (42 atoms, 96 k-points, 1 k-point for the optics, 75 empty bands, spin-polarised): 2.1 min on 16 vCPUs (Intel Xeon).", "Together these used 71 vCPU-minutes."]}}